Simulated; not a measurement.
{"formula": "Ag6ZnIn", "space_group": "R-3", "property": "plasma frequency and Fermi velocity", "method": {"name": "r²SCAN", "program": "The DFT code and BoltzTraP2 26.3.1", "known_error": "In our tests on 28 metals, its plasma frequencies missed the measured ones by 13% in the median and were mostly too high, most of all in the magnets Fe and FeSn, at 1.7 and 2.6 times the measured."}, "notes": ["BoltzTraP2 interpolated the bands from 742 irreducible k-points. The sums over the Fermi surface are at 300 K, without spin–orbit coupling. The plasma frequency is Drude's, unscreened. All electrons are taken to have one mean free path λ, which isn't calculated. Correlations that make electrons heavier are left out."], "caution": "The crystal's structure or ground state is in some doubt; see the notes after the results.", "values": {"plasma_frequency_eV": 7.61, "rms_fermi_velocity_1e5_m_per_s": 11.2, "resistivity_times_mean_free_path_1e-16_ohm_m2": 10.1, "lowest_plasma_frequency_eV": 7.08, "highest_plasma_frequency_eV": 7.86, "resistivity_times_mean_free_path_along_best_axis_1e-16_ohm_m2": 9.47, "resistivity_times_mean_free_path_along_worst_axis_1e-16_ohm_m2": 11.5}, "structure": {"cell": {"a": 7.167, "c": 9.748}, "sites": [["Ag", "18f", 0.0168, 0.2535, 0.7382], ["Zn", "3a", 0, 0, 0], ["In", "3b", 0, 0, 0.5]], "relaxed_in": "r²SCAN", "starting_structure": "a calculated one from the Alexandria database"}, "ground_state": {"method": "r²SCAN", "program": "dft", "energy_above_hull_meV_per_atom": 103, "magnetic_order": "none"}, "notes_on_the_results": {"notes": ["The plasma frequency is 7.86 eV in the ab plane and 7.08 along c, with a root mean square of 7.61. On their own k-mesh, these sums have 0.32 states per eV and atom at the Fermi level.", "The resistivity times λ is 9.47 × 10⁻¹⁶ Ω m² in the ab plane and 11.5 along c, with a harmonic mean of 10.1.", "The remaining notes are on the crystal's structure and ground state.", "Started from a learned potential's guess instead, DFT relaxes the crystal into another form, with space group R-3 and 18.28 Å³ per atom, which is 27 meV per atom lower.", "Another structure of this formula, one from Alexandria in space group Cmmm, lies 81 meV per atom below the crystal."]}, "run_times": {"this_property": ["r²SCAN single point with band energies, 5 runs (8 atoms, 400 k-points): from 9 s (bands at 112 k-points) to 39 s (bands at 742 k-points) on 16 vCPUs (Intel Xeon), summing to 99 s.", "BoltzTraP2, band interpolation and Boltzmann transport, 3 runs (8 atoms): from 12 s (4 bands, 112 irreducible k-points) to 15 s (5 bands, 742 irreducible k-points) on 4 vCPUs (AMD EPYC), summing to 39 s.", "Together these used 29 vCPU-minutes."]}}